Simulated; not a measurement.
{"fragment": "I", "formula": "I", "covered_by": "C*, 15 in the cell, or 10.7 a nm²", "face": "Al₃Ti(110)", "about": "Part of a network of reactions for the thermal atomic layer deposition of Al3Ti on itself. The slab was cut from the crystal at rev-vdW-DF2's lattice (a = 3.833, c = 8.610 Å), and is 8.1 Å thick, with its lowest 57% of atoms held and Al outermost. In rev-vdW-DF2 it had the lowest surface energy of 23 endings of 9 low-index faces that aren't polar, each in its smallest cell, at chemical potentials midway between those of the film's equilibria with its two neighbouring solids. In rev-vdW-DF2's tests of this slab with Cl, CO and an adatom, a finer k-mesh than the energies' moved an energy of adsorption by up to 0.03 eV (1.9%), a wider cell (where the site was the same) by 0.007 eV (0.5%), and more held layers by 0.07 eV (4.5%), where the percentages are of those energies' mean size.", "method": "Plane-wave PAW DFT in our DFT code. rev-vdW-DF2 made the structures and vibrations, from starts that learned potentials proposed, and r²SCAN+rVV10, optB88-vdW and RPBE are single points on those structures. optB88-vdW is close kin to rev-vdW-DF2, so their agreement shows little. RPBE has no dispersion, so it binds large fragments too weakly, to the slab and to each other. A star marks what is adsorbed. Energies are electronic, with no zero-point energy unless they say so. PET-MAD ran with D3 dispersion. The slab is Al66Ti18, with its lowest 48 atoms held, in a cell of 1.40 nm² by 25 Å, with a dipole correction. Its k-mesh is 2×2 shifted for structures and 3×3 shifted for energies, which are extrapolated from a Gaussian smearing of 0.2 eV. Each energy had a search for lower electronic states. rev-vdW-DF2's also tested for a magnet, and the other methods have spin only where it found one. In a bond or a structure the slab's atoms are marked (s) and the layer's (l), and z is from the slab's highest atom under the layer alone. Atoms count as bonded within 1.22 times the sum of their covalent radii plus 0.1 Å, and hollows of different stacking aren't told apart. Wavenumbers are with the slab held still, so by the reduced mass the stretch of a bond to one of its atoms is too low, by up to about half where that atom is much the lighter. The layer is held still too, so the stretch of a heavy atom's bond to one of its light atoms can be several times too low. The layer's copies are spectators, and whatever the equation names is added to them. Every structure has that same count, which stay whole on the slab but are arranged anew, and its energy is taken against the layer alone, as its own search arranged it, which needn't be the lowest way. What is added can squeeze the spectators into the rest of a small cell, which can cost more than on a wide face at this coverage. Only a metal atom that is added, bare or in a complex, may bond to spectators, and not if one of its ligands is their like. Any other bond to one counts as another species, and so as another step. Whether such a layer would form, or last at a process's temperature, isn't tested here.", "the_layer_alone_in_rev-vdW-DF2": {"copies_by_their_bonds": {"C to 4 Al and 1 Ti": 6, "C to 3 Al and 1 Ti": 4, "C to 4 Al and 2 Ti": 3, "C to 5 Al and 1 Ti": 2}, "copies_under_a_slab_atom": 9, "it_rebuilds_the_face": "It moves atoms of the slab by up to about 1.7 Å."}, "known_errors": ["Against 9 binding energies of H, O and small molecules on Ru, Rh and Ir, derived from measurements, the mean absolute error was 0.33 eV (29% of the mean size) in rev-vdW-DF2, 0.49 (43%) in r²SCAN+rVV10, 0.33 (29%) in optB88-vdW and 0.29 (25%) in RPBE. In rev-vdW-DF2, all of them were too strong. RPBE's error is mostly that of NH₃ and two alkanes, which it binds too weakly or not at all. In rev-vdW-DF2, 7 differences between them of over 0.2 eV (0.61 on average) were 25% off, and 100% had the right sign. So rev-vdW-DF2 missed our pass mark (0.2 eV and 25%, with differences under 50% off and 85% right in sign). Trends between faces are barely tested. No measured case had a halogen, a precursor or a large ligand, or was on Mo or a compound.", "That check is of clean faces. Among spectators only two values were checked, water's binding among O on Ru and CO's barrier to burning among O on Rh (with 0.44 of a layer, against the measured 0.5), and the mean absolute error was 0.18 eV (20% of the mean size) in rev-vdW-DF2, 0.33 (37%) in r²SCAN+rVV10, 0.18 (21%) in optB88-vdW and 0.27 (30%) in RPBE. These are too few for a pass.", "A lower arrangement may exist. A fragment that is no step's reactant has seldom had such a start.", "Of 161 random states and tops on covered faces, a search twice as long from another seed found one lower by over 0.1 eV for 29 (18%), by 1.12 eV at most, and only a higher one for 25. It found one for 1 of the 2 that had none.", "In 14 random cases with no spin in the narrower cells, VASP's r²SCAN+rVV10 gave the saddles' heights over their two ends within 0.008 eV of this program's on average (1.0% of their mean size), and 0.04 eV at worst."], "search": "The learned potential PET-MAD relaxed 124 starts, and then 64 changes to the lowest. Some were set aside, as two spectators came within bonding distance (45 starts). Another learned potential relaxed the lowest again. DFT relaxed 5 of the proposed structures.", "reaction": "I(g) → I*", "its_energy_eV": {"covered": {"rev-vdW-DF2": -3.68, "r²SCAN+rVV10": -3.88, "optB88-vdW": -3.69, "RPBE": -3.25, "range": "0.63 eV, 17% of their mean size (0.20 eV without RPBE)", "signs": "agree"}, "clean": {"rev-vdW-DF2": -2.71, "r²SCAN+rVV10": -2.75, "optB88-vdW": -2.72, "RPBE": -2.3}}, "rise_from_the_clean_face_eV": {"rev-vdW-DF2": -0.96, "r²SCAN+rVV10": -1.14, "optB88-vdW": -0.96, "RPBE": -0.94, "range": "0.20 eV, 20% of their mean size (0.18 eV without RPBE)", "signs": "agree"}, "in_rev-vdW-DF2": {"bonded": "I to 2 Al", "bonded_on_the_clean_face": "I to 2 Al", "bonds_to_the_slab_Å": {"I1–Al(s)": [2.7, 2.78]}, "bader_charge_e": "not given, as its basins were doubtful", "work_function_eV": {"the_layer_alone": 4.12, "with_it": 4.11}, "wavenumbers_cm-1": "37 59 118", "to_the_nearest_spectators_Å": ["I1–C(l) 3.58", "I1–C(l) 4.02", "I1–C(l) 4.07"], "structure_Å": "I1 0.00 0.00 1.87; Al(s) -1.46 0.58 -0.32; Al(s) 1.51 0.02 -0.47; C(l) 0.09 0.62 -1.66; C(l) 2.73 1.77 -0.49; C(l) -2.41 -0.81 -1.32"}, "notes_on_the_results": {"doubts": ["I*, with the layer, moves an atom of the slab by about 1.47 Å, so it doesn't simply lie on the face as that was cut."]}, "run_times": ["a search for a fragment's layers with the learned potential PET-MAD (108 atoms): 3,898 s on 16 vCPUs (AMD EPYC).", "anneals by molecular dynamics, and relaxations with a learned potential, and not DFT (99 atoms): 114 s on one shared H100.", "relaxations with a learned potential, and not DFT, 2 runs (99 to 100 atoms): 2 s each on one shared H100.", "rev-vdW-DF2 relaxation of a slab in our DFT code, 10 runs (99 to 100 atoms): 53 to 251 s each on 16 vCPUs (AMD EPYC, Intel Xeon).", "rev-vdW-DF2 single point on a slab in our DFT code, with a search for lower electronic states, 6 runs (99 to 100 atoms): 22 to 460 s each on 16 vCPUs (AMD EPYC, Intel Xeon).", "a search for a fragment's poses with the learned potential PET-MAD (85 atoms): 57 s on 16 vCPUs (AMD EPYC).", "a search for a fragment's poses among spectators with the learned potential PET-MAD (100 atoms): 967 s on 16 vCPUs (AMD EPYC).", "r²SCAN+rVV10 single point on a slab in our DFT code, with a search for lower electronic states, 3 runs (99 to 100 atoms): 174 to 283 s each on 16 vCPUs (Intel Xeon).", "optB88-vdW single point on a slab in our DFT code, with a search for lower electronic states, 3 runs (99 to 100 atoms): 38 to 51 s each on 16 vCPUs (AMD EPYC, Intel Xeon).", "RPBE single point on a slab in our DFT code, with a search for lower electronic states, 3 runs (99 to 100 atoms): 40 to 88 s each on 16 vCPUs (AMD EPYC, Intel Xeon).", "rev-vdW-DF2 force constants of an adsorbate by finite differences in our DFT code (100 atoms): 159 s on 16 vCPUs (Intel Xeon)."]}